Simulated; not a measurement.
{"series": "Core levels after adsorption of the compounds MCl5 on bare W(110)", "what_changes": "the central atom M", "about": "These values are gathered from the members' own records, and the series may have further members that aren't given here. A pair of members is compared in the methods that have both. The methods disagree on it if two put it in opposite orders, each by more than any stated margin, and it's otherwise too close to tell if one is within that margin. Signs are counted likewise. A percentage is null where the mean size is within the margin. Agreement between methods doesn't show that they're right.", "quantities": [{"quantity": "Cl 2p3/2 binding energy from the Fermi level, in eV", "methods_and_checks": ["Plane-wave PAW DFT in VASP 6.6.1, as the difference of total energies with and without a core hole, corrected on a surface for the hole's periodic images. Each functional takes the same structure, which r²SCAN+rVV10 in our DFT code relaxed, mostly from a learned potential's proposal. Each element's binding energies are tied to one measured line, so the functionals' agreement on their size shows little, and it's their changes between members that test them. The runs have a frozen core, and on our test molecules r²SCAN's 2p shifts of Al, Si, P and S were on average 6 to 7% larger than all-electron PySCF's, by up to 0.6 eV, and some metals' were off by as large a share or more. A small shift whose initial- and final-state parts nearly cancel can be off by a larger one. A member with unlike atoms of an element gives the sort that its note names. Unless the quantity names an element, that atom can be of another element from one member to the next, as the one that binds comes first. Outside metals each face has its own zero, its vacuum level, so a change of binding energy between faces includes that of their potentials, and spectra wouldn't show it as it stands. Members can differ in their site and coverage, and their own records have the known errors."], "members": [{"member": "MoCl5", "note": "2p3/2 of Cl in MoCl5, bonded to Mo, and to 3 W of the surface; its sort is unchecked against measurements", "r²SCAN": 199.56, "RPBE": 199.56, "PBEsol": 199.61}, {"member": "TaCl5", "note": "2p3/2 of Cl in TaCl5, bonded to Ta, and to 2 W of the surface; its own record has a doubt; its sort is unchecked against measurements", "r²SCAN": 199.12, "RPBE": 199.19, "PBEsol": 199.25}], "agreement": {"margin": 0.1, "all methods": {"on_each_member's_sign": {"agree": 2, "disagree": 0}, "on_each_pair's_order": {"agree": 1, "disagree": 0}}, "RPBE against r²SCAN": {"on_each_member's_sign": {"agree": 2, "disagree": 0}, "on_each_pair's_order": {"agree": 1, "disagree": 0}, "mean_difference": 0.035, "mean_absolute_difference_as_percent_of_the_mean_size": 0.0, "mean_absolute_difference_in_changes_between_members_as_percent_of_their_mean_size": 15.9}, "PBEsol against r²SCAN": {"on_each_member's_sign": {"agree": 2, "disagree": 0}, "on_each_pair's_order": {"agree": 1, "disagree": 0}, "mean_difference": 0.09, "mean_absolute_difference_as_percent_of_the_mean_size": 0.0, "mean_absolute_difference_in_changes_between_members_as_percent_of_their_mean_size": 18.2}}}, {"quantity": "shift from the substrate's own line, of a surface atom that the species has changed, in eV", "methods_and_checks": ["Plane-wave PAW DFT in VASP 6.6.1, as the difference of total energies with and without a core hole, corrected on a surface for the hole's periodic images. Each functional takes the same structure, which r²SCAN+rVV10 in our DFT code relaxed, mostly from a learned potential's proposal. Each element's binding energies are tied to one measured line, so the functionals' agreement on their size shows little, and it's their changes between members that test them. The runs have a frozen core, and on our test molecules r²SCAN's 2p shifts of Al, Si, P and S were on average 6 to 7% larger than all-electron PySCF's, by up to 0.6 eV, and some metals' were off by as large a share or more. A small shift whose initial- and final-state parts nearly cancel can be off by a larger one. A member with unlike atoms of an element gives the sort that its note names. Unless the quantity names an element, that atom can be of another element from one member to the next, as the one that binds comes first. Outside metals each face has its own zero, its vacuum level, so a change of binding energy between faces includes that of their potentials, and spectra wouldn't show it as it stands. Members can differ in their site and coverage, and their own records have the known errors."], "members": [{"member": "MoCl5", "note": "4f7/2 of surface W bonded to 10 W, and to Cl of the species; its sort is unchecked against measurements", "r²SCAN": -0.16, "RPBE": -0.16, "PBEsol": -0.14}, {"member": "TaCl5", "note": "4f7/2 of surface W bonded to 10 W, and to Cl of the species; its own record has a doubt; its sort is unchecked against measurements", "r²SCAN": -0.12, "RPBE": -0.11, "PBEsol": -0.09}], "agreement": {"margin": 0.1, "all methods": {"on_each_member's_sign": {"agree": 1, "disagree": 0, "too_close_to_tell": 1}, "on_each_pair's_order": {"agree": 0, "disagree": 0, "too_close_to_tell": 1}}, "RPBE against r²SCAN": {"on_each_member's_sign": {"agree": 2, "disagree": 0}, "on_each_pair's_order": {"agree": 0, "disagree": 0, "too_close_to_tell": 1}, "mean_difference": 0.005, "mean_absolute_difference_as_percent_of_the_mean_size": 3.6, "mean_absolute_difference_in_changes_between_members_as_percent_of_their_mean_size": null}, "PBEsol against r²SCAN": {"on_each_member's_sign": {"agree": 1, "disagree": 0, "too_close_to_tell": 1}, "on_each_pair's_order": {"agree": 0, "disagree": 0, "too_close_to_tell": 1}, "mean_difference": 0.025, "mean_absolute_difference_as_percent_of_the_mean_size": 17.9, "mean_absolute_difference_in_changes_between_members_as_percent_of_their_mean_size": null}}}]}